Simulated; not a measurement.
{"material": "amorphous SiO₂/largely crystalline HfO₂ with an oxide layer of 50% Lu and 50% Mo", "family": "dipole layers between amorphous silica and largely crystalline hafnia", "design": {"dopant": "Lu", "codopant": "Mo", "share": 50}, "added_cations_1e14_per_cm2": {"Lu": 3.63, "Mo": 3.63}, "method": "Learned potentials made this structure. NEP89 quenched the two films, and PET-MAD relaxed them, and then, with every mass set to 25 u, melted the middle of the stack at 5000 K, held it at 3200 K for 4.5 ps, cooled it to 1400 K in 9 ps and then to 100 K, and relaxed it. r²SCAN at 500 eV (PAW, Γ point, dipole correction) then relaxed it for up to 12 steps, towards 0.12 eV/Å. Atoms tagged 0 stayed where the potentials put them, and those tagged 2 moved as one body. The undoped stacks' and crystalline oxides' values were calculated beforehand in the DFT code, with the same PAW files. A threshold shift is the vacuum step of a blank, which is the same stack with a layer of HfO₂, less this stack's.", "check_against_measurements": "This method missed its check: for six elements, differences between mean shifts were 0.32 V off, where 0.25 was allowed and predicting no change gives 0.44. That supports a large change's direction, and not its size. The other quantities are unchecked. No measured shift was compared for Lu. No measured shift was compared for Mo.", "limits": "There is no silicon channel, gate metal or fixed charge, and the layer was put at the interface by hand. The potentials have no explicit long-range electrostatics. PET-MAD's energies favour large dipoles more than r²SCAN's do, so it probably exaggerates differences between layers. The slab's free faces can set its gap. The melt's height is fixed by an assumed volume for each oxide, which the added thickness mostly repeats.", "note": "This is one small glass. Its step scatters from glass to glass by 0.6 to 1.2 V, depending on the layer, so only the mean of many is a prediction. A state's shares are as the DFT code divides it among the atoms, and another division would give other shares.", "zero_of_the_shifts": "The blank only adds HfO₂ to HfO₂, which should shift nothing, yet its vacuum step lies 0.26 ± 0.05 V from that of the stack with no layer, for an unknown cause. So the zero of these shifts is unsure by about that much, and those from the blank were mostly more negative than the measured ones. This layer's mean shift is negative from the blank and positive from the stack with no layer, so the calculation doesn't show which way it moves a threshold.", "threshold_shift_of_all_cells_V": {"mean": -0.122, "standard_error": 0.081, "cells": 127, "mean_from_the_stack_with_no_layer": 0.147}, "r2SCAN": {"vacuum_step_hafnia_less_silica_eV": -1.006, "slab_gap_eV": 2.977, "highest_filled_state_shares": {"O": 0.95, "Si": 0.0, "Hf": 0.05, "Mo": 0.0, "Lu": 0.0}, "lowest_empty_state_shares": {"O": 0.4, "Si": 0.0, "Hf": 0.05, "Mo": 0.53, "Lu": 0.02}, "threshold_shift_V": -0.993, "largest_force_left_eV_per_angstrom": 0.089, "dopants": {"Lu": {"effective_coordination_number": 5.72, "oxygen_bond_angstrom": 2.23, "share_of_its_oxygens_on_Si": 0.45, "share_of_its_oxygens_on_Hf": 0.25}, "Mo": {"effective_coordination_number": 3.93, "oxygen_bond_angstrom": 1.769, "share_of_its_oxygens_on_Si": 0.06, "share_of_its_oxygens_on_Hf": 0.5}}, "Si_O_Si_bridges": 44, "oxygens_on_one_Si": 8, "O_O_bonds": 0}, "HSE06_on_that_structure": {"vacuum_step_hafnia_less_silica_eV": -1.093, "slab_gap_eV": 4.054}, "structure_from_the_learned_potentials": {"cell_angstrom": [10.5, 10.5, 30.0], "elements": "O O O O Si O O Si O O O Si O O Si O O Si O O O O O O O O O O Si O Si O Si O O Si O Si O O O O Si O Si O O Si O O Si Si Si O O Si O O O O O Si Si O Si Si O Si Si Si O O O O O O O O O O O Hf Hf O Hf Hf O O O O O O O O O O O O O Hf O Hf O Hf O O O Hf O O O O Hf O O O O O Hf O Hf O Hf Hf Hf Hf Hf Hf Hf Hf O O O Hf Hf O O Hf O O O Hf O Hf O O O Mo O O O Lu O Lu O Mo O O Mo O O O Mo O O Lu O Lu O O", "tags": "10111101010011110011001101001001100010001001010101010111000000010100100111211111222121211122212122222212121112221111221211211111212212222222111211111111111111111111111111", "positions_angstrom": [[1.323, 2.061, 9.868], [8.316, 8.392, 5.526], [5.639, 3.592, 11.487], [3.596, 9.934, 9.967], [1.839, 2.22, 11.396], [2.307, 0.692, 11.916], [6.318, 6.711, 5.348], [4.402, 3.469, 10.463], [1.421, 1.264, 5.602], [5.408, 1.68, 13.414], [6.534, 1.057, 6.026], [5.37, 5.598, 6.039], [6.056, 10.184, 10.57], [4.268, 4.815, 9.528], [6.047, 8.912, 11.633], [0.718, 2.5, 12.507], [9.181, 1.003, 5.668], [1.27, 0.757, 8.898], [4.752, 7.997, 11.303], [8.561, 9.373, 13.921], [0.269, 9.429, 5.802], [5.67, 9.144, 5.834], [7.2, 7.781, 11.636], [3.266, 7.377, 9.247], [2.613, 5.385, 7.642], [7.734, 2.937, 12.943], [7.86, 4.992, 8.204], [8.038, 2.604, 7.384], [6.152, 3.07, 12.948], [3.978, 0.631, 5.802], [2.709, 4.539, 6.258], [9.005, 6.349, 10.027], [3.457, 8.397, 10.476], [3.137, 3.019, 6.556], [5.168, 0.045, 8.1], [8.206, 8.943, 8.426], [0.885, 10.069, 9.962], [0.126, 0.5, 6.185], [1.202, 4.577, 5.666], [2.591, 0.856, 7.972], [3.042, 3.288, 11.363], [9.595, 8.329, 7.848], [6.825, 8.054, 6.109], [5.658, 4.307, 13.931], [2.78, 1.459, 6.471], [4.641, 1.97, 9.778], [8.992, 4.563, 5.864], [8.654, 7.63, 10.926], [10.44, 6.802, 5.874], [3.611, 10.333, 14.302], [10.389, 5.257, 6.347], [1.413, 9.86, 11.486], [3.793, 6.082, 8.483], [5.934, 9.617, 13.087], [9.46, 3.854, 10.184], [5.17, 0.203, 14.058], [3.939, 5.173, 5.37], [8.042, 10.459, 7.861], [7.034, 8.044, 7.738], [0.086, 0.824, 7.797], [4.993, 6.322, 7.44], [9.786, 8.22, 6.232], [7.77, 4.099, 6.854], [8.519, 8.961, 9.99], [9.235, 4.966, 9.073], [4.893, 0.37, 9.631], [6.305, 4.276, 6.196], [5.329, 0.082, 6.477], [9.894, 8.669, 13.45], [7.97, 1.132, 6.749], [10.423, 5.112, 7.981], [2.185, 8.446, 11.477], [4.783, 8.524, 18.65], [10.232, 3.671, 20.977], [5.679, 7.247, 24.598], [9.579, 7.187, 20.96], [1.608, 7.468, 20.606], [5.554, 2.689, 16.029], [1.61, 0.0, 20.126], [9.813, 5.51, 18.954], [8.442, 1.995, 22.836], [1.722, 8.992, 24.224], [4.308, 0.243, 23.125], [0.133, 7.963, 14.689], [9.556, 3.745, 23.125], [6.19, 5.19, 20.574], [5.72, 5.49, 22.642], [3.418, 5.844, 14.636], [6.928, 0.162, 20.016], [8.105, 6.605, 14.828], [8.121, 7.241, 24.651], [2.869, 0.243, 24.649], [3.193, 5.494, 22.837], [2.874, 2.402, 14.873], [0.428, 7.245, 24.596], [2.264, 2.602, 20.0], [5.679, 3.743, 24.6], [0.471, 8.991, 22.64], [2.87, 3.743, 24.652], [1.721, 5.493, 24.224], [8.12, 0.242, 24.649], [6.974, 8.992, 24.226], [2.204, 5.329, 19.486], [1.722, 1.991, 24.225], [7.65, 7.724, 17.326], [0.47, 5.494, 22.638], [10.483, 6.348, 16.58], [0.375, 9.111, 20.51], [4.377, 7.481, 21.03], [3.192, 1.994, 22.836], [8.444, 8.992, 22.836], [8.441, 5.494, 22.834], [3.524, 3.82, 19.3], [9.712, 0.234, 21.044], [7.185, 3.532, 20.76], [4.676, 5.713, 19.085], [8.12, 3.744, 24.652], [5.72, 1.985, 22.643], [0.553, 8.401, 16.709], [0.469, 1.984, 22.64], [5.918, 6.898, 17.834], [4.604, 0.304, 21.005], [6.972, 1.991, 24.227], [5.676, 9.142, 20.48], [6.851, 3.671, 17.363], [0.455, 5.515, 20.516], [3.14, 7.196, 19.423], [0.56, 1.761, 20.489], [4.307, 3.744, 23.129], [6.044, 1.848, 20.53], [2.87, 7.242, 24.65], [5.72, 8.991, 22.642], [2.336, 7.954, 17.632], [9.558, 0.244, 23.123], [6.972, 5.493, 24.227], [3.192, 8.993, 22.835], [0.429, 3.745, 24.594], [4.308, 7.245, 23.126], [5.68, 0.244, 24.598], [0.428, 0.243, 24.596], [5.821, 5.244, 16.48], [8.709, 7.07, 19.023], [7.173, 5.266, 18.632], [9.558, 7.244, 23.123], [10.115, 4.915, 13.9], [3.635, 0.924, 17.244], [5.777, 7.109, 13.772], [9.405, 5.593, 15.369], [6.875, 7.307, 20.03], [5.796, 10.285, 15.509], [7.958, 1.918, 17.188], [7.048, 8.567, 15.1], [4.611, 3.838, 21.017], [9.502, 3.661, 12.24], [5.065, 7.584, 16.119], [9.58, 1.202, 16.953], [3.172, 3.766, 17.266], [8.541, 4.292, 16.243], [5.098, 5.867, 14.769], [9.458, 9.966, 16.686], [10.167, 8.464, 18.65], [1.65, 9.88, 15.944], [3.832, 2.412, 16.342], [0.428, 9.868, 12.806], [10.423, 1.615, 18.451], [1.611, 0.742, 14.279], [10.478, 1.781, 15.554], [3.744, 9.351, 16.492], [5.462, 2.833, 18.742], [9.75, 7.724, 12.114]]}, "structure_after_r2SCAN": {"cell_angstrom": [10.5, 10.5, 30.0], "elements": "O O O O Si O O Si O O O Si O O Si O O Si O O O O O O O O O O Si O Si O Si O O Si O Si O O O O Si O Si O O Si O O Si Si Si O O Si O O O O O Si Si O Si Si O Si Si Si O O O O O O O O O O O Hf Hf O Hf Hf O O O O O O O O O O O O O Hf O Hf O Hf O O O Hf O O O O Hf O O O O O Hf O Hf O Hf Hf Hf Hf Hf Hf Hf Hf O O O Hf Hf O O Hf O O O Hf O Hf O O O Mo O O O Lu O Lu O Mo O O Mo O O O Mo O O Lu O Lu O O", "tags": "10111101010011110011001101001001100010001001010101010111000000010100100111211111222121211122212122222212121112221111221211211111212212222222111211111111111111111111111111", "positions_angstrom": [[1.306, 2.086, 9.834], [8.316, 8.392, 5.526], [5.666, 3.666, 11.428], [3.607, 9.948, 9.962], [1.84, 2.279, 11.347], [2.328, 0.764, 11.87], [6.318, 6.711, 5.348], [4.415, 3.494, 10.435], [1.421, 1.264, 5.602], [5.397, 1.802, 13.335], [6.534, 1.057, 6.026], [5.37, 5.598, 6.039], [6.076, 10.205, 10.546], [4.282, 4.826, 9.497], [6.046, 8.95, 11.628], [0.733, 2.57, 12.476], [9.181, 1.003, 5.668], [1.27, 0.757, 8.898], [4.779, 8.011, 11.266], [8.53, 9.508, 13.807], [0.269, 9.429, 5.802], [5.67, 9.144, 5.834], [7.213, 7.831, 11.647], [3.255, 7.376, 9.25], [2.613, 5.385, 7.642], [7.679, 3.203, 13.051], [7.86, 4.992, 8.204], [8.038, 2.604, 7.384], [6.091, 3.236, 12.943], [3.978, 0.631, 5.802], [2.709, 4.539, 6.258], [8.995, 6.347, 10.047], [3.467, 8.41, 10.467], [3.137, 3.019, 6.556], [5.168, 0.045, 8.1], [8.206, 8.943, 8.426], [0.904, 10.073, 9.956], [0.126, 0.5, 6.185], [1.202, 4.577, 5.666], [2.591, 0.856, 7.972], [3.046, 3.34, 11.32], [9.595, 8.329, 7.848], [6.825, 8.054, 6.109], [5.44, 4.459, 13.845], [2.78, 1.459, 6.471], [4.648, 1.986, 9.771], [8.992, 4.563, 5.864], [8.657, 7.651, 10.923], [10.44, 6.802, 5.874], [3.576, 10.492, 14.247], [10.389, 5.257, 6.347], [1.451, 9.912, 11.476], [3.793, 6.082, 8.483], [5.878, 9.714, 13.048], [9.458, 3.856, 10.186], [5.137, 0.341, 13.996], [3.939, 5.173, 5.37], [8.042, 10.459, 7.861], [7.034, 8.044, 7.738], [0.086, 0.824, 7.797], [4.993, 6.322, 7.44], [9.786, 8.22, 6.232], [7.77, 4.099, 6.854], [8.525, 8.975, 9.982], [9.235, 4.966, 9.073], [4.902, 0.387, 9.627], [6.305, 4.276, 6.196], [5.329, 0.082, 6.477], [9.878, 8.8, 13.385], [7.97, 1.132, 6.749], [10.423, 5.112, 7.981], [2.218, 8.495, 11.498], [4.706, 8.778, 18.532], [10.141, 3.917, 20.861], [5.601, 7.502, 24.481], [9.491, 7.432, 20.843], [1.524, 7.716, 20.493], [5.547, 2.889, 15.93], [1.532, 0.252, 20.014], [9.742, 5.75, 18.85], [8.364, 2.25, 22.719], [1.644, 9.247, 24.107], [4.23, 0.499, 23.008], [0.118, 8.126, 14.634], [9.477, 4.0, 23.008], [6.104, 5.433, 20.465], [5.642, 5.745, 22.525], [3.299, 6.126, 14.544], [6.849, 0.414, 19.905], [8.122, 6.803, 14.7], [8.043, 7.496, 24.533], [2.791, 0.498, 24.532], [3.115, 5.749, 22.72], [2.873, 2.571, 14.796], [0.35, 7.5, 24.479], [2.187, 2.854, 19.88], [5.601, 3.998, 24.483], [0.393, 9.246, 22.522], [2.792, 3.998, 24.535], [1.643, 5.748, 24.107], [8.042, 0.498, 24.532], [6.896, 9.247, 24.109], [2.131, 5.57, 19.396], [1.644, 2.246, 24.108], [7.575, 7.944, 17.195], [0.392, 5.749, 22.521], [10.43, 6.569, 16.538], [0.297, 9.366, 20.4], [4.301, 7.734, 20.915], [3.114, 2.249, 22.719], [8.366, 9.247, 22.718], [8.363, 5.749, 22.717], [3.441, 4.066, 19.174], [9.632, 0.487, 20.919], [7.097, 3.782, 20.649], [4.597, 5.954, 18.973], [8.042, 4.0, 24.535], [5.642, 2.24, 22.525], [0.493, 8.633, 16.636], [0.391, 2.239, 22.523], [5.836, 7.132, 17.73], [4.526, 0.552, 20.885], [6.894, 2.246, 24.109], [5.6, 9.395, 20.362], [6.802, 3.906, 17.264], [0.376, 5.755, 20.404], [3.057, 7.43, 19.325], [0.48, 2.012, 20.37], [4.229, 3.999, 23.012], [5.956, 2.092, 20.418], [2.792, 7.498, 24.533], [5.642, 9.246, 22.525], [2.266, 8.176, 17.544], [9.48, 0.499, 23.006], [6.894, 5.748, 24.11], [3.114, 9.248, 22.718], [0.351, 4.0, 24.477], [4.229, 7.5, 23.008], [5.602, 0.499, 24.481], [0.35, 0.498, 24.479], [5.753, 5.463, 16.38], [8.631, 7.304, 18.918], [7.105, 5.517, 18.533], [9.48, 7.499, 23.006], [10.169, 5.064, 13.871], [3.606, 1.145, 17.183], [5.742, 7.252, 13.711], [9.408, 5.802, 15.294], [6.79, 7.57, 19.901], [5.773, 10.465, 15.447], [7.91, 2.151, 17.082], [7.02, 8.724, 15.044], [4.528, 4.08, 20.893], [9.496, 3.76, 12.269], [4.978, 7.794, 16.02], [9.526, 1.436, 16.828], [3.14, 4.008, 17.133], [8.498, 4.536, 16.17], [4.976, 6.054, 14.689], [9.388, 10.196, 16.577], [10.085, 8.706, 18.542], [1.581, 10.116, 15.887], [3.825, 2.622, 16.266], [0.429, 9.975, 12.754], [10.385, 1.852, 18.316], [1.57, 0.949, 14.211], [10.407, 2.011, 15.412], [3.686, 9.574, 16.434], [5.397, 3.089, 18.626], [9.768, 7.798, 12.088]]}, "run_times": ["melt and quench of 2 cells with the learned potential PET-MAD, 64 runs (170 atoms): 2,502 to 6,261 s each on 4 vCPUs (AMD EPYC, Intel Xeon).", "r²SCAN relaxation, 128 runs (170 atoms): 121 to 1,230 s each on 16 vCPUs (AMD EPYC, Intel Xeon).", "HSE06 single point, 4 runs (170 atoms): 420 to 879 s each on 16 vCPUs (AMD EPYC)."]}